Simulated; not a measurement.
{"material": "amorphous Nb₆₃Si₂₄La₁₃ oxide", "nominal_atomic_percent": {"La": 4.0, "Nb": 19.38, "O": 69.23, "Si": 7.38}, "how_its_cells_were_made": "The learned potential PET-MAD-S 1.6 cooled 6 melts of about 102 atoms (starting temperature 3000 to 3900 K) at 66 to 85 K/ps, with its pressure corrected to DFT's, to 45% of their starting temperature, and then to 300 K in a few ps. VASP, in r²SCAN+rVV10 without spin, then relaxed each glass's atoms and volume at 0 K. Springs kept the hot anions from pairing. So fast a quench leaves more disorder than a real glass has, and the composition may really crystallise or unmix.", "cell": "Number 4 of 6. One cell's values scatter about the glass's.", "atoms_in_the_cell": {"La": 4, "Nb": 20, "O": 70, "Si": 7}, "structure": {"method": "A learned potential's quench, last relaxed in r²SCAN+rVV10 by our DFT code.", "cubic_cell_side_angstrom": 11.435, "positions_angstrom": {"La": [[10.59, 8.68, 3.88], [3.83, 6.58, 6.86], [3.79, 9.27, 9.66], [5.62, 10.67, 5.17]], "Nb": [[8.08, 5.52, 9.11], [5.67, 1.21, 10.66], [11.17, 4.78, 9.66], [5.03, 4.46, 0.66], [9.1, 0.84, 6.81], [4.54, 2.54, 5.1], [0.66, 7.22, 0.79], [7.88, 3.53, 1.55], [9.22, 1.48, 10.01], [3.2, 3.37, 9.01], [1.78, 0.51, 4.31], [8.59, 0.06, 1.69], [8.5, 6.48, 0.56], [2.6, 8.91, 4.89], [0.06, 5.22, 4.05], [7.13, 8.85, 2.66], [9.53, 5.96, 6.27], [4.16, 7.85, 1.73], [6.71, 2.47, 7.85], [7.06, 8.47, 8.3]], "O": [[6.29, 3.76, 2.35], [5.11, 2.31, 9.02], [0.95, 8.17, 10.47], [0.59, 9.11, 1.57], [4.0, 4.38, 10.48], [4.91, 6.4, 0.8], [2.58, 1.64, 8.55], [5.05, 2.46, 0.39], [8.18, 8.72, 4.09], [9.53, 1.82, 5.25], [6.74, 11.38, 0.33], [8.65, 2.5, 7.82], [9.34, 5.25, 10.54], [1.91, 4.92, 3.83], [3.97, 6.63, 3.29], [9.0, 1.89, 2.62], [9.65, 4.94, 8.13], [5.57, 1.52, 4.13], [9.82, 10.64, 2.58], [9.99, 7.97, 6.29], [2.69, 8.79, 2.97], [9.84, 10.52, 6.45], [7.29, 1.16, 9.43], [10.38, 2.93, 10.06], [0.3, 6.65, 2.62], [10.0, 6.42, 4.34], [10.0, 7.46, 0.71], [9.89, 0.48, 8.58], [0.1, 6.43, 8.69], [0.14, 9.04, 8.07], [2.81, 2.09, 4.3], [7.17, 10.88, 2.85], [1.95, 11.3, 2.42], [4.3, 4.46, 4.67], [0.97, 9.96, 4.77], [6.85, 4.2, 8.78], [3.72, 4.33, 2.02], [7.37, 7.08, 1.95], [10.64, 3.63, 3.52], [7.25, 0.7, 6.7], [11.28, 5.01, 5.9], [8.24, 5.02, 5.64], [7.61, 7.04, 10.27], [6.76, 9.41, 6.84], [8.08, 9.44, 0.85], [3.39, 10.83, 4.62], [6.0, 3.16, 6.34], [0.04, 1.17, 3.74], [5.61, 8.9, 0.68], [5.36, 8.78, 3.23], [4.21, 8.65, 5.82], [3.24, 10.56, 7.87], [4.22, 1.18, 6.51], [1.91, 7.33, 5.49], [1.64, 0.66, 6.26], [2.49, 7.03, 1.03], [2.44, 7.68, 8.4], [6.95, 4.75, 0.17], [0.35, 5.54, 11.25], [4.38, 0.03, 10.42], [5.31, 7.66, 8.44], [1.4, 3.98, 9.29], [9.07, 4.96, 1.69], [8.95, 9.04, 8.52], [7.92, 2.27, 0.18], [7.9, 6.74, 7.63], [9.58, 0.31, 11.41], [6.54, 9.66, 9.81], [3.59, 4.24, 7.51], [3.17, 9.46, 0.72]], "Si": [[2.02, 9.82, 1.82], [3.47, 5.1, 3.43], [6.74, 9.79, 11.4], [10.19, 2.1, 3.79], [2.88, 0.58, 7.33], [10.1, 9.17, 7.39], [0.89, 7.84, 8.88]]}}, "density": {"method": "The volume that VASP's r²SCAN+rVV10 gave after the learned potential's quench.", "known_error": "It was 4% from the measured density (root mean square) in 45 oxide glasses and dense films.", "g_per_cm3": 4.14}, "thermal_conductivity": {"method": "Calculated by the harmonic theory of Allen and Feldman, in r²SCAN+rVV10 without spin, by our plane-wave PAW DFT code. That relaxed the cell's atoms again at its volume, to 0.003 eV/Å, and found its force constants by perturbation theory, at 500 eV and Γ. They were interpolated to 4×4×4 wavevectors, with the long-ranged forces of the Born charges. A mode's diffusivity sums its couplings to the others by the heat flux, and we gave that sum's delta function a Gaussian's standard deviation of 1.1 meV, which is four spacings of the lower half of the modes. The modes have Bose–Einstein statistics, and the structure is frozen at every temperature. Anharmonicity, the long free paths of sound waves, any electrons' heat and a film's interfaces are left out.", "known_error": "It usually reads low, and it failed its check on films. For about 55 bulk oxide glasses at room temperature, it gave a median 0.8 of the measured value, and 0.65 to 1.1 for eight in ten. About a quarter of those were measured as diffusivities, which we multiplied by our own heat capacities. For 19 oxide and nitride films the median was 0.8 too, but that range was 0.5 to 1.6, and it predicted the changes between one laboratory's films no better than assuming none. In–Zn and In–Ga–Zn oxides read 0.45 to 0.75, and no oxide of Hf or Zr could be checked. Other temperatures are nearly unchecked, and the cold values can be much lower still, as Si₃N₄'s was at 100 K.", "cautions": ["Some of these results are doubtful; see the notes after them."], "at_300_k_w_per_m_k": 0.661, "along_x_y_and_z_at_300_k_w_per_m_k": [0.667, 0.68, 0.636], "by_temperature_w_per_m_k": {"100 K": 0.35, "150 K": 0.47, "200 K": 0.554, "250 K": 0.615, "300 K": 0.661, "400 K": 0.722, "500 K": 0.759, "600 K": 0.782}, "notes_on_the_results": {"cautions": ["In this cell, some interpolated modes away from Γ are imaginary, and are left out."]}}, "dielectric_response": {"method": "Perturbation theory in r²SCAN+rVV10 by our DFT code, on a shifted 2×2×2 mesh, with the ions' part from the harmonic modes at Γ. One soft mode can dominate that part in a cell.", "known_error": "These weren't themselves checked against measurements. In 356 oxide cells both constants were a median 2% above those of a method in VASP, whose static constant erred by about 25% against measured oxides. That one was 1.6 to 1.8 times too high for five of nine films with much La or Zr, and only 0.4 to 0.6 of the four highest measured constants, those of Nb₂O₅, SrTa₂O₆, LaLuO₃ and a bismuth borate.", "electronic_dielectric_constant": 3.82, "static_dielectric_constant": 17.0, "mean_born_charges_e": {"La": 4.41, "Nb": 5.63, "O": -2.25, "Si": 3.91}}, "run_times": ["r²SCAN+rVV10 relaxation, perturbation theory with a field and Allen–Feldman sums in our DFT code (101 atoms): 594 s on 16 vCPUs (AMD EPYC)."]}